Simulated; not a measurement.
{"formula": "Cs2SnIBr5", "space_group": "I4mm", "property": "Mössbauer parameters", "of": {"nucleus": "119Sn"}, "method": {"name": "r²SCAN+rVV10", "program": "dft", "known_error": "In our tests its isomer shifts missed 27 measured ones by 0.12 mm/s on average, and its splittings were typically a quarter off, and too large for tin(II)."}, "notes": ["The parameters are for atoms at rest. Velocities are for the γ ray of 23.87 keV. The splitting has the sign of eQVzz, for the excited level's tabulated quadrupole moment Q of −132 mb (Stone, IAEA, INDC(NDS)-0833, 2021).", "The isomer shift is against CaSnO₃ or SnO₂, from the density at the nucleus by a straight line that is fitted to the measured shifts of 27 sites. How well it ranks similar crystals hasn't been tested.", "Spin–orbit coupling is left out, which can move the gradients at and beside Sn and I. In our tests it moved some heavy elements' by next to nothing, and Bi's in Bi₂Se₃ by over half.", "The remaining notes are on the crystal's structure and ground state.", "The gap of a halide in r²SCAN+rVV10 is typically 25 to 35% too narrow, by our tests.", "With spin–orbit coupling a gap in r²SCAN+rVV10 is usually too narrow, so it needn't be nearer the real one than the gap without."], "structure": {"cell": {"a": 7.784, "c": 10.842}, "sites": [["Cs", "4b", 0, 0.5, 0], ["Sn", "2a", 0, 0, 0.2497], ["I", "2a", 0, 0, 0.511], ["Br", "2a", 0, 0, 0.008], ["Br", "8c", 0.2392, 0.2392, 0.2501]], "relaxed_in": "r²SCAN+rVV10", "starting_structure": "a calculated one from the Alexandria database"}, "values": {"sites": {"Sn": {"isomer_shift_mm_per_s": 1.11, "quadrupole_splitting_mm_per_s": 0.12, "Vzz_1e21_V_per_m2": -1.4, "asymmetry": 0, "Vzz_axis": "along c (along its bonds to Br and I)"}}}, "ground_state": {"method": "r²SCAN+rVV10", "program": "dft", "energy_above_hull_meV_per_atom": 7, "magnetic_order": "none"}, "notes_on_the_results": {"notes": ["By Löwdin's projections, Sn's valence shell holds 1.19 s and 1.94 p electrons, of which the p orbital along the axis of Vzz holds 0.67 electrons, and the two across it 0.63 each on average. These counts move charge from anions to cations, so they compare only between sites with like neighbours, and to about 0.03 electron. In our tests an imbalance of under 0.2 electron followed the gradient poorly. In a few test crystals an s electron was worth about +3.6 mm/s of shift, and a p electron −0.4."]}, "run_times": {"this_property": ["r²SCAN+rVV10 single point with electric field gradients (9 atoms, 5×5×5 k-mesh): 31 s on 4 vCPUs (Intel Xeon).", "r²SCAN+rVV10 single point (9 atoms, 5×5×5 k-mesh): 37 s on 4 vCPUs (Intel Xeon).", "Together these used 4.5 vCPU-minutes."]}}